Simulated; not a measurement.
{"formula": "Sr3CrTi2O9", "space_group": "C2/m", "property": "effective masses", "method": {"name": "r²SCAN+U without spin–orbit coupling or phonons, as the bare bands' conductivity masses, averaged over each edge's carriers at 300 K", "program": "The DFT code and BoltzTraP2 26.3.1"}, "notes": ["A carrier's mass is the harmonic mean over directions.", "The distance to the next band is the least at one k-point, among the states within 0.1 eV of the edge.", "The moments are held in their order, which a real crystal may have lost at 300 K. Another order, even of nearly the same energy, can halve or double a heavy mass.", "Values are capped at 50 mₑ. A heavier mass is only rough, and the interpolation's noise can make it far too light.", "These masses can depend strongly on the U, and with the same U two codes differed by a quarter in one of our tests. Real carriers in such a crystal may hop as small polarons, which are left out.", "The remaining notes are on the crystal's structure and ground state.", "r²SCAN+U can choose the wrong magnetic order, or give one to a crystal that really has none.", "With a U, an order of the d orbitals can distort a crystal far more than it really does."], "caution": "Some of these results are doubtful; see the notes after them.", "structure": {"cell": {"a": 9.539, "b": 5.468, "c": 6.722, "beta": 90.55}, "sites": [["Sr", "2a", 0, 0, 0], ["Sr", "4i", 0.3333, 0, 0.665], ["Cr", "2c", 0, 0, 0.5], ["Ti", "4i", 0.3323, 0, 0.1692], ["O", "2b", 0, 0.5, 0], ["O", "4e", 0.25, 0.25, 0], ["O", "4i", 0.1693, 0, 0.3355], ["O", "8j", 0.0796, 0.2449, 0.6638]], "relaxed_in": "r²SCAN+U (U = 1 eV on Cr and 1.4 eV on Ti)", "starting_structure": "a calculated one from the Alexandria database"}, "values": {"electron_mass_mₑ": 0.85, "electron_masses_by_direction_mₑ": {"along b": 0.49, "at 20° from [101]": 0.66, "along [10−1]": "over 50"}, "electron_density_of_states_mass_mₑ": 2.0, "effective_density_of_conduction_states_at_300_K_per_cm3": 7.2e+19, "distance_to_the_next_conduction_band_of_its_spin_eV": 1.24, "hole_mass_mₑ": 4.2, "hole_masses_by_direction_mₑ": {"at 7° from [10−1]": 2.1, "along b": 7.5, "at 27° from [101]": 9.0}, "hole_density_of_states_mass_mₑ": 5.6, "effective_density_of_valence_states_at_300_K_per_cm3": 3.3e+20, "distance_to_the_next_valence_band_of_its_spin_eV": 0.0}, "ground_state": {"method": "r²SCAN+U", "program": "dft", "energy_above_hull_meV_per_atom": 10, "magnetic_order": "antiferromagnetic"}, "notes_on_the_results": {"notes": ["Electrons: 0.49 mₑ along b, 0.66 at 20° from [101] and 12000 along [10−1], with a harmonic mean of 0.85. Their density-of-states mass, with all bands and valleys, is 2.01 mₑ. At the edge's own wavevector, the next band of its spin lies 1.24 eV higher. Among the states within 0.1 eV of the edge, that vertical distance is no smaller.", "HSE06 puts a band edge in another valley, so the masses may differ from these.", "The gap of these bands, 0.46 eV, is well under HSE06's, 1.79, but HSE06 can overstate the gaps of such compounds, so either may be the nearer.", "The real crystal may be a metal, without these band edges.", "The magnetic cell is twice as large as the crystal's primitive cell. That folds the bands, so the next band can be the same one, brought from another wavevector.", "The interpolation failed our checks on a uniform k-mesh of 192 points, so these masses are from one of 432, with any finer points near the band edges.", "The remaining notes are on the crystal's structure and ground state.", "The crystal's relaxation began in space group P-3m1 with 15 atoms in the primitive cell, and didn't keep that symmetry.", "In our tests on oxides of tetravalent or pentavalent Cr, so narrow a gap in r²SCAN with a U was typically a quarter of HSE06's. So it may be several times too narrow, though the only one that we could set against measurement was too wide."], "on_the_method": {"known_error": "We have no test on magnets or on bands as narrow as its holes', whose masses depend strongly on the functional and the U, and whose real carriers often hop as small polarons."}}, "run_times": {"this_property": ["r²SCAN+U single point with band energies, 14 runs (30 atoms, 128 k-points, spin-polarised): from 70 s (bands at 100 k-points) to 2.6 min (bands at 320 k-points) on 16 vCPUs (AMD EPYC), summing to 26 min.", "BoltzTraP2, band interpolation and Boltzmann transport (30 atoms, 14 bands, 626 irreducible k-points): 12 s on 4 vCPUs (AMD EPYC).", "BoltzTraP2, band interpolation and Boltzmann transport (30 atoms, 14 bands, 1,730 irreducible k-points): 35 s on 32 vCPUs (Intel Xeon).", "Together these used 7.3 vCPU-hours."]}}